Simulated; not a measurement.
{"formula": "BaAgAuGeS4", "space_group": "C2", "property": "electric field gradients and quadrupole couplings", "method": {"name": "r²SCAN+rVV10", "program": "dft", "known_error": "These runs use's own PAW data, which differ from the ground state's."}, "notes": ["The gradients are for atoms at rest. Vzz is the tensor's principal value of largest size. A coupling is the size of eQVzz/h, for the isotope's tabulated quadrupole moment Q (Stone, IAEA, INDC(NDS)-0833, 2021). A site's number counts its element's sites in the structure's order.", "Spin–orbit coupling is left out, which can move the gradients at and beside Au. In our tests it moved some heavy elements' by next to nothing, and Bi's in Bi₂Se₃ by over half.", "The remaining notes are on the crystal's structure and ground state.", "r²SCAN+rVV10 puts Cu's and Ag's filled d levels too high, so such a compound's gap is typically 0.6 to 1.1 eV too narrow, and can close."], "caution": "Some of these results are doubtful; see the notes after them.", "structure": {"cell": {"a": 9.522, "b": 8.074, "c": 6.59, "beta": 130.75}, "sites": [["Ag", "2a", 0, 0, 0], ["Ba", "2b", 0, 0.3073, 0.5], ["Au", "2a", 0, 0.6407, 0], ["Ge", "2b", 0, 0.8124, 0.5], ["S", "4c", 0.1765, 0.6514, 0.8682], ["S", "4c", 0.1816, 0.9718, 0.486]], "relaxed_in": "r²SCAN+rVV10", "starting_structure": "a calculated one from the Open Quantum Materials Database"}, "values": {"sites": {"Ag": {"Vzz_1e21_V_per_m2": -15.6, "asymmetry": 0.15}, "Ba": {"Vzz_1e21_V_per_m2": 6.75, "asymmetry": 0.38, "isotope": "137Ba", "quadrupole_coupling_size_MHz": 38.5, "highest_NQR_line_MHz": 19.7}, "Au": {"Vzz_1e21_V_per_m2": -41.4, "asymmetry": 0.13, "Vzz_axis": "towards a neighbouring S", "isotope": "197Au", "quadrupole_coupling_size_MHz": 547, "highest_NQR_line_MHz": 274}, "Ge": {"Vzz_1e21_V_per_m2": -2.26, "asymmetry": 0.48, "isotope": "73Ge", "quadrupole_coupling_size_MHz": 10.7, "highest_NQR_line_MHz": 1.75}, "S1": {"Vzz_1e21_V_per_m2": -12.8, "asymmetry": 0.83, "isotope": "33S", "quadrupole_coupling_size_MHz": 21.4, "highest_NQR_line_MHz": 11.9}, "S2": {"Vzz_1e21_V_per_m2": 13.0, "asymmetry": 0.62, "isotope": "33S", "quadrupole_coupling_size_MHz": 21.8, "highest_NQR_line_MHz": 11.6}}}, "ground_state": {"method": "r²SCAN+rVV10", "program": "dft", "energy_above_hull_meV_per_atom": 10, "magnetic_order": "none"}, "notes_on_the_results": {"notes": ["By Löwdin's projections in the DFT code, Au's d orbitals hold 9.69 electrons, and dxy + dx²−y² − (dxz + dyz)/2 − dz² is +0.20, with z along the axis of Vzz. These counts move charge from anions to cations, so they compare only between sites with like neighbours, and to about 0.03 electron. A positive imbalance makes Vzz more positive, but uneven p orbitals, which aren't counted, often outweigh it.", "The gradient at Au is less sure than the known error says. Those of linear gold(I) were 11 to 38% too small, and those of square-planar gold(III) up to 1.9 mm/s off, most of all where the measured one is near zero.", "Where the asymmetry is near 1, Vzz's sign and axis say little."]}, "run_times": {"this_property": ["r²SCAN+rVV10 single point with electric field gradients (8 atoms, 6×6×6 k-mesh): 43 s on 4 vCPUs (Intel Xeon).", "r²SCAN+rVV10 single point (8 atoms, 6×6×6 k-mesh): 41 s on 4 vCPUs (AMD EPYC).", "Together these used 5.6 vCPU-minutes."]}}